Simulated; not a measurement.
{"formula": "CeFe2Al10", "space_group": "Cmcm", "property": "surface energy and work function", "of": {"face": "(1 1 0)", "terminations": ["half a plane of Al, with Al at 0.22 Å beneath it as cut", "half a plane of Al, with 3 Al at 1.01 Å beneath it as cut"]}, "method": {"name": "r²SCAN on a slab", "program": "dft", "known_error": "In our r²SCAN tests on four faces of Fe and Ni, work functions were 0.25 to 1.0 eV too low, and Fe's mean surface energy matched measurement; other magnets' are untested."}, "notes": ["The slab was started in the crystal's magnetic order, and no other was tried at the face.", "Its f electrons can settle in other orbitals than the crystal's, which isn't checked directly. In our tests that moved a metal's surface energy by about 0.1 J/m², and made an oxide's far too high.", "The surface stress is rough: in our test on one face of a metal, it went from 0.8 to 1.9 N/m with the mesh and the thickness.", "The moments are sizes, for each element's outermost atoms, however deep those lie. Each is within a sphere whose radius is about 0.4 of its atom's shortest bond, so a change in that bond at the face changes the value by that alone.", "The cut leaves half of one plane on each side, and a face that ends in a whole plane can have very different values.", "The cut breaks 34.7 Al–Al (2.57 to 3.03 Å), 9.9 Fe–Al (2.54 to 2.62 Å), 6.6 Ce–Al (3.13 to 3.59 Å) and 3.3 Ce–Fe (3.41 to 3.42 Å) bonds per nm², for the two new faces together.", "The slab's two sides differ, so its energy and stress are their means, and any pair of numbers is in the order of the terminations.", "The slab is bare and stoichiometric. A learned potential (PET-OMat) chose its cut and starting positions, from which r²SCAN relaxed it, with its middle held. A reconstruction may have been missed, and no other thickness was tried.", "The remaining notes are on the crystal's structure and ground state.", "r²SCAN leaves the 4f electron of trivalent Ce at the Fermi level, which can make an insulator a metal. A partly filled 4f shell has several states in r²SCAN, and a calculation can end in one that is up to 0.1 eV per atom above the lowest.", "r²SCAN can give a metal moments that are too large, or that the real one lacks, and can choose the wrong order."], "values": {"mean_surface_energy_J_per_m2": 1.53, "work_function_eV": [4.32, 4.29], "mean_tensile_surface_stress_averaged_over_directions_N_per_m": 1.2, "outer_atoms_move_out_from_slab_middle_A": [{"Al": 0.07}, {"Al": 0.07}], "moment_within_spheres_of_topmost_atoms_μB": [{"Fe": {"least": 2.06, "greatest": 2.37}, "Ce": 0.69}, {"Fe": 1.92, "Ce": 0.94}], "their_moment_within_spheres_in_the_crystal_μB": [{"Fe": 1.23, "Ce": 0.61}, {"Fe": 1.23, "Ce": 0.61}]}, "structure": {"cell": {"a": 8.914, "b": 10.153, "c": 8.966}, "sites": [["Ce", "4c", 0, 0.1228, 0.25], ["Fe", "8d", 0.25, 0.25, 0], ["Al", "8e", 0.2278, 0, 0], ["Al", "8f", 0, 0.1624, 0.5987], ["Al", "8f", 0, 0.3769, 0.0532], ["Al", "8g", 0.1489, 0.6276, 0.25], ["Al", "8g", 0.2301, 0.3608, 0.25]], "relaxed_in": "r²SCAN", "starting_structure": "a calculated one from the Materials Project", "slab": {"atoms": 104, "thickness_A": 13.4, "surface_cell": {"a": 8.97, "b": 13.51, "gamma": 90.0}}}, "ground_state": {"method": "r²SCAN", "program": "dft", "energy_above_hull_meV_per_atom": 0, "magnetic_order": "antiferromagnetic"}, "notes_on_the_results": {"notes": ["Another cut of this face gives 1.5 J/m², as the mean of its two sides."]}, "run_times": {"this_property": ["The learned potential PET-OMat, first guess at the structure, which DFT may not use (52 atoms): 11 s on 4 vCPUs (AMD EPYC).", "The learned potential PET-OMat, screening and relaxations of candidate slabs, 8 runs: from 8 s (at most 96 atoms) to 7.9 min (at most 200 atoms, 9 faces) on 16 vCPUs, summing to 14 min.", "r²SCAN relaxation in a fixed cell (104 atoms, 20 k-points, spin-polarised, cell with vacuum, 5 steps): 17 s on one H100 GPU.", "r²SCAN relaxation in a fixed cell, 5 runs (104 atoms, spin-polarised, cell with vacuum): from 7.2 min (15 k-points, 6 steps) to 16 min (15 k-points, 7 steps) on 16 vCPUs (AMD EPYC), summing to 50 min.", "r²SCAN single point, 9 runs (spin-polarised): from 4.5 min (52 atoms, 336 k-points) to 34 min (104 atoms, 42 k-points, cell with vacuum) on 16 vCPUs, summing to 1.7 h.", "Together these used 44 vCPU-hours and 17 s of an H100.", "These runs were for 6 cuts of its faces together."]}}